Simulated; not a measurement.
{"title": "A matched pair for the selective deposition of Ru: Ru(tmm)(CO)₃, with Hacac as the inhibitor, on Cu(111) and on SiOCH", "precursor": "Ru(tmm)(CO)₃ [tricarbonyl(trimethylenemethane)ruthenium]", "inhibitor": "Hacac [acetylacetone (enol)]", "co-reactant": "H₂ [hydrogen]", "series": ["Selective deposition: each precursor, after Hacac [acetylacetone (enol)], on two surfaces. The first is bare Cu(111), and the second is methylated amorphous SiO₂ (a model of SiOCH), with 2.8 Si–CH₃ and 1.4 OH per nm²", "Selective deposition: Ru(tmm)(CO)₃ [tricarbonyl(trimethylenemethane)ruthenium], after each inhibitor, on two surfaces. The first is bare Cu(111), and the second is methylated amorphous SiO₂ (a model of SiOCH), with 2.8 Si–CH₃ and 1.4 OH per nm²"], "method": "Plane-wave PAW DFT, on periodic slabs. Learned potentials quenched any glass and proposed the poses and paths, and r²SCAN+rVV10 refined the lowest, so it gives the structures, bond lengths and charges. The other functionals' energies are single points on those structures, with hybrids only where the slab has a gap. A lower pose or path may exist, and only a few sorts of first reaction were searched. On a layer those were up to three sorts at what is left of the surface, and one attack on the inhibitor.", "known_errors": "Such calculations failed our test of whether they predict a measured selectivity. A kinetic rule, which we fixed beforehand, turned their energies into a call of growth on one surface, on the other, or with no selectivity. It was right for 22 of 50 published cases (44%), where always saying “no selectivity” is right for 25. Of the 25 selective cases it got 6 and had 3 backwards, and it called 9 of the other 25 selective. Where all the functionals agreed it was right for 19 of 38. On 24 further cases it got 11, as does that same guess. This tests the slabs, the energies and that rule together, and says nothing of any one energy's accuracy. The simpler comparisons of rates that are given here weren't tested themselves, and neither they nor the methods' agreement should be read as a forecast of whether or where a film grows. Each surface is one small, ideal patch, which is taken to stay as it is. A rate is that of the most reactive site that was found, however scarce, so a face with few such sites can seem as reactive as one with many. Steps, grain boundaries, dirt, later reactions, the precursor's decomposition in the gas and the growth of nuclei are left out, so a ratio of first steps' rates isn't a film's selectivity. This method's transition states missed our check against measurements: r²SCAN+rVV10 put 18 of 19, mostly of small molecules on silicon and metals, lower against the gas than experiments do, and was off by 0.38 eV on average (76% of their mean size, or 3.7 decades in a rate at 250 °C), and rev-vdW-DF2 by 0.30 eV (59%). A second check judged r²SCAN+rVV10's mean errors by pass marks that we fixed beforehand. Its measurements are mostly of small molecules, and its desorptions mostly of weakly bound ones, near 200 K. The 55 free-energy barriers to desorption from metals were 22% off, mostly too high, which passes, but is no better than guessing one value for all (rev-vdW-DF2 was 30% off, mostly too low, and misses). Without Au and Ag r²SCAN+rVV10's error is 32%, which would miss. The 31 on bare oxides and graphite were 18% off, which passes (rev-vdW-DF2 was 29% off, and misses). The 20 prefactors of desorption were 1.5 decades off, mostly too high, which only just passes, but is no better than guessing one value for all. The 16 free-energy barriers to a first reaction on metals were 26% off, mostly too low, which misses (rev-vdW-DF2 was 26% off, mostly too low, and misses). The 14 free-energy barriers to a layer's decomposition on metals were 51% off, mostly too high, which misses, and is no better than guessing one value for all (rev-vdW-DF2 was 50% off, and misses). The worst was four times too high, in a perfect layer that left its fragments no free site, and 3 more layers gave no value. The 10 chances that a precursor reacts at a collision were 4.2 decades off, too high in 8, which misses, and is no better than guessing one value for all (rev-vdW-DF2 was 4.0 decades off, too high in 8, and misses). About half of those references are our estimates from the dose that saturates a face, whereas the calculation is for its best site. The 12 chances that H₂ or CH₄ reacts at a collision with a metal were 1.6 decades off, too high in 12, which passes (rev-vdW-DF2 was 1.0 decades off, too high in 10, and passes). The 43 full layers' densities were 27% off, which misses. On metals the outcome was right for 42 of 43 molecules that react on heating, and 18 of 27 that leave whole, which misses. Another 5 of its slowest cases hadn't ended. No rate was checked for a precursor of Mo, Ru or Hf, on a native oxide, or for any precursor on a layer. The SiOCH slab may not be in its lowest form. ", "definitions": "Energies are electronic ones, in eV, with no zero-point term. A binding energy, a top and a reaction energy count from the surface and the molecule apart, and are negative where they lie lower. A reaction's top is its highest saddle, or what stands in for one, and its products may lie higher still. Its barrier is that top above the whole molecule's bound state, as it's given. No barrier was searched between that state and the gas or a path's start, so the desorption barrier is taken as the binding's size. A reaction's values are those of the site where its path was followed, and its product may lie lower at another. A table of the fastest reaction's rates takes each method's own fastest at each temperature. But on a layer each reaction's way in from the gas was followed too, and gives the top where it's the harder step. A layer's loss counts from the intact layer, with any co-reactant apart. It's that of one of the better-held molecules, so a weaker one may go sooner, and the last ones later. A method that has no value for it is given r²SCAN+rVV10's in the fates. Those and the uptakes are a freshly dosed layer's, before any co-reactant. A star marks what is bound to the surface, and ·H a molecule or ligand that has taken up a hydrogen.", "rates": {"about": "Rates are by transition-state theory, from each named method's energies on r²SCAN+rVV10's structures, with a value for each temperature. The spread is the range of the methods' logarithms. rev-vdW-DF2 and optB88-vdW are close kin, so their agreement shows little. Gases are ideal, with their translation, rigid rotation, symmetry number and spin. Calculated vibrations are r²SCAN+rVV10's harmonic ones, of the whole molecule and of the surface's light atoms that it engages. A small imaginary one counts as real, and any under 50 cm⁻¹ is raised to that. Estimated vibrations come from a rule of ours, which turns a gas's rigid motions into soft vibrations and is fitted to calculated ones, so their prefactors are only typical ones. On 919 calculated states, most of them outside that fit, it misses the free energy's thermal part by 12% on average (about 13-fold in a rate at 280 °C), and by far more with bulky ligands, so it's shifted to match a like calculated state where there is one. For a bulky precursor that is bonded or reacting on an insulator's layer, that shift instead comes from fits of ours to how tightly its structure is held, made on about 4,000 calculated states. With each face left out in turn, they miss those states' thermal part by 5% on average (about threefold in a rate at 250 °C). They're less sure in the most crowded states, and at a top that is no saddle. On a conductor's layer the same fits are used, and are less sure, since they were made on insulators. They're corrected there by half of their mean miss on the clean face, for that precursor or else for others. Every site is taken to cover 0.2 nm², to match the calculated one, to ignore its neighbours and to trap each molecule that strikes it while it's empty. Desorption follows from that by detailed balance. “At once” marks a constant over kT/h, about 10¹³ s⁻¹, where this theory fails and no spread is given. A reaction's rate is how fast an unreacted site is converted for good, if that were its only reaction. A product can fall back until its by-product leaves, or until a further step uses it up, which is assumed to take a second. Only the time that a site spends unreacted is counted, unless a reaction's note says otherwise, so a rate can exceed that step's. A layer's group that leaves as a molecule counts as lost only once it's in the gas. An H atom that splits off an arriving molecule on a metal is assumed not to return. The rate includes the wait for a molecule, so it can't exceed the collisions, and methods that all reach that limit may still differ on the barrier. Tunnelling, other conformers and a weakly bound molecule's free gliding are left out, so the spread isn't the whole error. These are single steps on an ideal face, and not rates of growth.", "celsius": [150, 250, 350], "pressures_Pa": {"precursor": 10, "inhibitor": 100, "co-reactant": 100}}, "surfaces": {"Cu(111)": {"is": "bare Cu(111)", "work_function_eV": {"r²SCAN+rVV10": 4.93}}, "SiOCH": {"is": "methylated amorphous SiO₂ (a model of SiOCH), with 2.8 Si–CH₃ and 1.4 OH per nm²", "note": "This is one patch of 1.5 nm² of one glass, whose sites differ from each other and from other patches'. It has strained small rings, and hollows about 5 Å deep. Its methyls are all on top, where a real low-k film also has them inside, and often pores.", "slab's_band_edges_from_the_vacuum_eV": {"r²SCAN+rVV10": {"highest_filled": -7.73, "lowest_empty": -1.43}, "HSE06-D3(BJ)": {"highest_filled": -8.57, "lowest_empty": -1.24}}}}, "precursor_on_the_clean_surfaces": {"Cu(111)": {"cell": "0.88 nm², 64 atoms before the gas, 4×4 k-points and 540 eV", "doubts": ["Some of these results are doubtful; see the notes after them."], "whole_molecule": {"held_by": "3 bonds between its C and the face's Cu and 3 bonds between its Ru and the face's Cu", "shortest_distances_Å": {"its C to the face's Cu": 1.97, "its Ru to the face's Cu": 2.8}, "its_most_stretched_bond": "Ru–C, by 7%", "bader_charge_of_the_bound_molecule_e": -0.49, "binding_energy_eV": {"r²SCAN+rVV10": -0.74, "rev-vdW-DF2": -0.19, "optB88-vdW": -0.2, "spread": "0.55 eV (74%)"}, "vibrations": "calculated", "desorption": {"log10_prefactor_per_second_at_250_C": 18.4, "log10_rate_constant_per_second": {"r²SCAN+rVV10": [10.4, 11.9, 12.9], "rev-vdW-DF2": ["at once", "at once", "at once"], "optB88-vdW": ["at once", "at once", "at once"]}}}, "fastest_reaction_by_r²SCAN+rVV10_at_250_C": {"equation": "Ru(tmm)(CO)₃ → Ru(tmm)(CO)₂* + CO*", "doubts": ["Its top is the highest structure on the lowest way through all that DFT's search calculated, and may be no true saddle.", "Some of these results are doubtful; see the notes after them."], "sort": "scission of its Ru–CO bond", "lengths_at_its_top_Å": {"Ru–C, parting": 2.1}, "bader_charge_of_the_gas's_atoms_at_its_end_e": -0.65, "reaction_energy_eV": {"r²SCAN+rVV10": -1.67, "rev-vdW-DF2": -1.08, "optB88-vdW": -1.12, "spread": "0.59 eV (35%)"}, "vibrations": "calculated", "log10_prefactor_per_second_at_250_C": 13.4, "notes_on_the_results": {"doubts": ["An approximate top stands in for its transition state, so its rate is rough. By r²SCAN+rVV10 at 250 °C its product mostly falls back, so its rate rests on the assumed further step, and would be higher if that is quicker, as when its parts move apart on the metal or one of them desorbs."]}}, "other_reactions": [{"equation": "Ru(tmm)(CO)₃ → Ru(CO)₃* + tmm*", "doubts": ["Some of these results are doubtful; see the notes after them."], "r²SCAN+rVV10": {"reaction_energy_eV": -1.66}, "notes_on_the_results": {"doubts": ["At 250 °C its product mostly falls back.", "One of its bonds parts where no saddle was located, so its saddle is that of another stage.", "Its saddle is very loose, or another motion's.", "On its path the molecule comes near its periodic image, so the values include that contact."]}}, {"equation": "Ru(tmm)(CO)₃ → C₇H₅O₃Ru* + H*, by C–H scission", "r²SCAN+rVV10": {"reaction_energy_eV": -0.54}}], "notes_on_the_results": {"doubts": ["The lowest pose, at -1.38 eV in r²SCAN+rVV10, has one of the molecule's own bonds open. It isn't taken as the bound molecule, as a reaction's path opens such a bond on its way. That can be easy, and a molecule that settles in that pose is held more firmly, and may face higher barriers, than is given."]}}, "SiOCH": {"cell": "1.45 nm², 109 atoms before the gas, 1×1 k-points and 540 eV", "whole_molecule": {"held_by": "1 hydrogen bond between its O and the face's H", "shortest_distances_Å": {"its O to the face's H": 2.1}, "bader_charge_of_the_bound_molecule_e": 0.0, "binding_energy_eV": {"r²SCAN+rVV10": -0.62, "rev-vdW-DF2": -0.55, "optB88-vdW": -0.78, "HSE06-D3(BJ)": -0.7, "ωB97M-V": -0.64, "spread": "0.23 eV (37%)"}, "vibrations": "calculated", "desorption": {"log10_prefactor_per_second_at_250_C": 17.4, "log10_rate_constant_per_second": {"r²SCAN+rVV10": [11.4, 12.6, "at once"], "rev-vdW-DF2": [12.3, "at once", "at once"], "optB88-vdW": [9.5, 11.0, 12.0], "HSE06-D3(BJ)": [10.5, 11.8, 12.7], "ωB97M-V": [11.2, 12.4, "at once"], "spread": [2.8, null, null]}}}, "fastest_reaction_by_r²SCAN+rVV10_at_250_C": {"equation": "O–H* + Ru(tmm)(CO)₃ → O–Ru(CO)₃(tmm·H)*", "doubts": ["Some of these results are doubtful; see the notes after them."], "sort": "addition of the face's O–H to its tmm ligand and its Ru", "lengths_at_its_top_Å": {"O–H, parting": 0.99, "H–C, forming": 1.87, "Ru–O, forming": 2.7}, "bader_charge_of_the_gas's_atoms_at_its_end_e": 0.73, "reaction_energy_eV": {"r²SCAN+rVV10": -0.94, "rev-vdW-DF2": -0.77, "optB88-vdW": -1.09, "HSE06-D3(BJ)": -0.95, "ωB97M-V": -1.05, "spread": "0.32 eV (34%)"}, "vibrations": "calculated", "log10_prefactor_per_second_at_250_C": 13.0, "notes_on_the_results": {"doubts": ["By r²SCAN+rVV10 at 250 °C its product mostly falls back, so its rate rests on the assumed further step, and would be higher if that is quicker.", "Its saddle is very loose, or another motion's.", "Its reaction energy is that of a lower form of the product, to which no way was calculated."]}}, "other_reactions": [{"equation": "Ru(tmm)(CO)₃ → Ru(tmm)(CO)₂* + CO", "r²SCAN+rVV10": {"reaction_energy_with_the_by_product_in_the_gas_eV": 1.17}}]}}, "inhibitor_on_the_clean_surfaces": {"Cu(111)": {"cell": "0.88 nm², 64 atoms before the gas, 4×4 k-points and 540 eV", "whole_molecule": {"held_by": "no bond or hydrogen bond, going by distances", "shortest_distances_Å": {"its O to the face's Cu": 2.33}, "bader_charge_of_the_bound_molecule_e": -0.06, "binding_energy_eV": {"r²SCAN+rVV10": -0.81, "rev-vdW-DF2": -0.54, "optB88-vdW": -0.69, "spread": "0.27 eV (33%)"}, "vibrations": "calculated", "desorption": {"log10_prefactor_per_second_at_250_C": 16.5, "log10_rate_constant_per_second": {"r²SCAN+rVV10": [7.9, 9.5, 10.6], "rev-vdW-DF2": [11.1, 12.2, 12.8], "optB88-vdW": [9.3, 10.7, 11.6], "spread": [3.2, 2.7, 2.2]}}}, "fastest_reaction_by_r²SCAN+rVV10_at_250_C": {"equation": "Hacac → acac* + H*, by O–H scission", "doubts": ["Some of these results are doubtful; see the notes after them."], "sort": "scission of its O–H bond", "lengths_at_its_top_Å": {"O–H, parting": 1.39}, "bader_charge_of_the_gas's_atoms_at_its_end_e": -1.04, "reaction_energy_eV": {"r²SCAN+rVV10": -1.01, "rev-vdW-DF2": -0.4, "optB88-vdW": -0.54, "spread": "0.61 eV (60%)"}, "vibrations": "calculated", "log10_prefactor_per_second_at_250_C": 12.7, "notes_on_the_results": {"doubts": ["By r²SCAN+rVV10 at 250 °C its H could return within a second, so its rate holds only if that H is carried off.", "Its reaction energy is that of a lower form of the product, to which no way was calculated."]}}, "other_reactions": [{"equation": "Hacac → C₅H₇O₂* + H*, by C–H scission", "r²SCAN+rVV10": {"reaction_energy_eV": -0.78}}]}, "SiOCH": {"cell": "1.45 nm², 109 atoms before the gas, 1×1 k-points and 540 eV", "whole_molecule": {"held_by": "1 hydrogen bond between its O and the face's H", "shortest_distances_Å": {"its O to the face's H": 1.67}, "bader_charge_of_the_bound_molecule_e": 0.04, "binding_energy_eV": {"r²SCAN+rVV10": -0.84, "rev-vdW-DF2": -0.79, "optB88-vdW": -1.01, "HSE06-D3(BJ)": -0.89, "ωB97M-V": -0.87, "spread": "0.22 eV (26%)"}, "vibrations": "calculated", "desorption": {"log10_prefactor_per_second_at_250_C": 17.5, "log10_rate_constant_per_second": {"r²SCAN+rVV10": [8.8, 10.5, 11.6], "rev-vdW-DF2": [9.4, 11.0, 12.0], "optB88-vdW": [6.8, 8.9, 10.3], "HSE06-D3(BJ)": [8.2, 10.0, 11.2], "ωB97M-V": [8.5, 10.2, 11.4], "spread": [2.6, 2.1, 1.7]}}}, "fastest_reaction_by_r²SCAN+rVV10_at_250_C": {"equation": "OH* + Hacac → acac* + H₂O", "doubts": ["Its top is the highest structure on the lowest way through all that DFT's search calculated, and may be no true saddle.", "Some of these results are doubtful; see the notes after them."], "sort": "condensation of its O–H with the face's O–H group", "lengths_at_its_top_Å": {"O–H, parting": 2.33, "Si–O, parting": 2.37, "H–O, forming": 0.98, "Si–O, forming": 1.65}, "reaction_energy_with_the_by_product_in_the_gas_eV": {"r²SCAN+rVV10": 0.31, "rev-vdW-DF2": 0.36, "optB88-vdW": 0.1, "HSE06-D3(BJ)": 0.22, "ωB97M-V": 0.09, "spread": "0.27 eV (87%)"}, "the_same_with_the_product_settled_to_a_lower_form_which_the_rates_do_not_use_eV": {"r²SCAN+rVV10": 0.0, "rev-vdW-DF2": 0.05, "optB88-vdW": -0.13, "HSE06-D3(BJ)": -0.03, "ωB97M-V": -0.12, "spread": "0.18 eV"}, "desorption_barrier_of_the_by_product_eV": {"r²SCAN+rVV10": 0.28, "rev-vdW-DF2": 0.21, "optB88-vdW": 0.26, "HSE06-D3(BJ)": 0.23, "ωB97M-V": 0.26, "spread": "0.07 eV (25%)"}, "vibrations": "calculated", "log10_prefactor_per_second_at_250_C": 11.7, "notes_on_the_results": {"doubts": ["An approximate top stands in for its transition state, so its rate is rough."]}}, "other_reactions": [{"equation": "Hacac → acac* + H*, by O–H scission, opening one of the face's Si–O bonds", "r²SCAN+rVV10": {"reaction_energy_eV": -1.02}, "notes_on_the_results": {"doubts": ["A path with a saddle 0.10 eV lower was passed over, for its poorer product or its other stages."]}}]}}, "inhibitor_layers": {"Cu(111)": {"form": "a layer of C₅H₇O₂ from Hacac, held by O–Cu bonds (Hacac → C₅H₇O₂* + ½ H₂)", "molecules_in_the_cell": 4, "molecules_per_nm2": 2.7, "height_Å": 4.5, "bonds_to_the_face": {"O–Cu": {"for_each_molecule": 3.8, "mean_Å": 2.13}}, "share_of_the_face_hidden_from_above": 0.86, "widest_opening_from_above_Å": 1.4, "widest_opening_with_one_missing_Å": 4.9, "energy_of_adding_the_first_eV": {"r²SCAN+rVV10": -0.77, "rev-vdW-DF2": -0.24, "optB88-vdW": -0.4, "spread": "0.53 eV (69%)"}, "loss_by_H₂": {"equation": "C₅H₇O₂* + H₂ → Hacac + H*", "reaction_energy_with_the_by_product_in_the_gas_eV": {"r²SCAN+rVV10": 0.6, "rev-vdW-DF2": 0.32, "optB88-vdW": 0.67, "spread": "0.35 eV (58%)"}, "vibrations": "calculated", "log10_rate_per_molecule_per_second": {"r²SCAN+rVV10": [-2.1, -1.0, -0.3], "rev-vdW-DF2": [-2.7, -1.5, -0.7], "optB88-vdW": [-3.4, -2.1, -1.2], "spread": [1.3, 1.1, 0.9]}, "notes_on_the_results": {"doubts": ["This is of H₂'s binding. No bound state of the whole molecule was found."]}}}, "SiOCH": {"form": "a layer of C₅H₇O₂ from Hacac, held by O–Si bonds, in place of some of the face's OH (Hacac + OH* → C₅H₇O₂* + H₂O)", "doubts": ["Some of these results are doubtful; see the notes after them."], "molecules_in_the_cell": 1, "molecules_per_nm2": 0.7, "height_Å": 2.1, "bonds_to_the_face": {"O–Si": {"for_each_molecule": 2.0, "mean_Å": 1.8}}, "share_of_the_face_hidden_from_above": 0.25, "widest_opening_from_above_Å": 8.6, "face's_protons_left_in_the_cell": {"O–H": 1}, "energy_of_adding_the_first_eV": {"r²SCAN+rVV10": 0.0, "rev-vdW-DF2": 0.04, "optB88-vdW": -0.14, "HSE06-D3(BJ)": -0.03, "ωB97M-V": -0.12, "spread": "0.18 eV"}, "notes_on_the_results": {"doubts": ["By r²SCAN+rVV10 this form wouldn't be taken up in 100 s at 100 Pa and then stay for a second, between 100 and 300 °C, so the layer may not form.", "The layer that we call full hides 25% of the face, not counting the face's own groups, and has an opening 8.6 Å wide. Molecules in another form might fill that."]}}}, "precursor_on_a_full_layer": {"Cu(111)": {"cell": "1.48 nm², with 164 atoms in the slab and its layer, 2×2 k-points and a cutoff of 540 eV", "doubts": ["Some of these results are doubtful; see the notes after them."], "not_searched": ["The clean face's reaction Ru(tmm)(CO)₃ → C₇H₅O₃Ru* + H*, by C–H scission wasn't searched here.", "The products of scission of its Ru–tmm bond didn't keep their bonds as DFT relaxed them."], "whole_molecule": {"held_by": "no bond or hydrogen bond, going by distances", "shortest_distances_Å": {"its O to an inhibitor's H": 2.49}, "height_of_its_Ru_above_the_undisturbed_layer's_highest_heavy_atom_Å": 3.5, "bader_charge_of_the_bound_molecule_e": -0.02, "binding_energy_eV": {"r²SCAN+rVV10": -0.4, "rev-vdW-DF2": -0.31, "optB88-vdW": -0.5, "spread": "0.19 eV (48%)"}, "vibrations": "estimated", "desorption": {"log10_rate_constant_per_second": {"r²SCAN+rVV10": ["at once", "at once", "at once"], "rev-vdW-DF2": ["at once", "at once", "at once"], "optB88-vdW": [12.9, "at once", "at once"]}}}, "notes_on_the_results": {"doubts": ["The whole precursor also has a lower state between the inhibitors. In r²SCAN+rVV10 it lies at -0.48 eV from the gas, and a held structure on that way in at +0.16. The rates don't wait in it, and so may be too high where it's cool."]}}, "SiOCH": "It wasn't calculated, since this layer isn't shown to stay at any of these temperatures, by any of the methods."}, "precursor_on_a_layer_with_one_molecule_missing": {"Cu(111)": {"cell": "1.48 nm², with 150 atoms in the slab and its layer, 2×2 k-points and a cutoff of 540 eV", "doubts": ["Some of these results are doubtful; see the notes after them."], "not_searched": ["No further reaction was searched, since in the learned potential the precursor reacts freely with the face itself."], "whole_molecule": {"held_by": "bonding of its C to the face's Cu and bonding of its Ru to the face's Cu", "shortest_distances_Å": {"its C to the face's Cu": 2.05}, "height_of_its_Ru_above_the_undisturbed_layer's_highest_heavy_atom_Å": -1.1, "bader_charge_of_the_bound_molecule_e": -0.86, "binding_energy_eV": {"r²SCAN+rVV10": -1.08, "rev-vdW-DF2": -0.47, "optB88-vdW": -0.58, "spread": "0.61 eV (56%)"}, "vibrations": "estimated", "desorption": {"log10_prefactor_per_second_at_250_C": 18.6, "log10_rate_constant_per_second": {"r²SCAN+rVV10": [6.5, 8.8, 10.4], "rev-vdW-DF2": ["at once", "at once", "at once"], "optB88-vdW": [12.6, "at once", "at once"]}}}, "fastest_reaction_by_r²SCAN+rVV10_at_250_C": {"equation": "Ru(tmm)(CO)₃ → Ru(tmm)(CO)₂* + CO*", "doubts": ["Some of these results are doubtful; see the notes after them."], "sort": "scission of its Ru–CO bond", "lengths_at_its_top_Å": {"Ru–C, parting": 2.65}, "reaction_energy_eV": {"r²SCAN+rVV10": -1.48, "rev-vdW-DF2": -0.89, "optB88-vdW": -1.05, "spread": "0.59 eV (40%)"}, "vibrations": "estimated", "log10_prefactor_per_second_at_250_C": 12.7, "notes_on_the_results": {"doubts": ["By r²SCAN+rVV10 at 250 °C its product mostly falls back, so its rate rests on the assumed further step, and would be higher if that is quicker, as when its parts move apart on the metal or one of them desorbs.", "Its saddle wasn't followed down to the reactants and the products.", "The search moved inhibitors by up to 3.7 Å across the face, and the energies include that. No barrier to those moves was calculated, so the layer may block more than this shows."]}}, "notes_on_the_results": {"doubts": ["The search moved inhibitors by up to 2.8 Å across the face, and the energies include that. No barrier to those moves was calculated, so the layer may block more than this shows."]}}, "SiOCH": "It wasn't calculated, since this layer isn't shown to stay at any of these temperatures, by any of the methods."}, "comparison": {"about": "These are calculated steps on ideal slabs, and no forecast of whether or where a film grows, even where the methods agree. A rule that we built on such steps called 22 of 50 published cases of selective deposition rightly (44%), where always saying “no selectivity” gets 25. What follows comes from the same states as the rates above. The precursor's uptake is how often an empty site gains it for at least a second. Where the bound molecule stays that long, every collision is assumed to count, less any that a calculated saddle before that state turns back. Otherwise it's the collisions times the chance of its likeliest reaction that leaves its central atom there. It has a range where a product can fall back or carry that atom off, or where the whole molecule, if it ignored its neighbours, would fill most sites but leaves within a second, as the further step that uses that state up takes a second or no time. Where r²SCAN+rVV10 has a by-product leave within that second, its calculated exit is the further step, and gives no range. By our own criterion the inhibitor stays where a lone molecule takes the layer's form within 100 s at 100 Pa, and then can't return to the gas within a second. A form that loses an H to a metal, or an acidic one to a bare metallic nitride's N or a metal's adsorbed O (whose hop to the metal is assumed), stays instead unless it's over 0.2 eV uphill in free energy, with that H adsorbed or gone as H₂ at 0.1 Pa, and always where we lack the H's energy. The layer is then taken to be complete, unless heat removes one of its molecules, or takes one over the top of a scission on a metal (other than a β hydrogen's), within a second, which may only thin it, and the precursor then has no rate. Nor has it where a form that wouldn't last crosses such a top, or loses one of two fragments other than H, sooner than it returns to the gas. Otherwise, where no form stays the surface is taken to be clean, though a few molecules may still break there, and where only another form does, whose layer wasn't calculated, the precursor has no rate. A layer is full by our own cut-off on what a further molecule gains, and a missing molecule's site is as it was before the inhibitor came. Further bonds, cross-links and reactions of a molecule's leftover ligands are left out, and only a few sorts of loss were searched. A form that has given off a by-product is assumed not to return, though on a hydroxylated oxide it might, by taking a neighbouring OH's proton.", "the_inhibitor's_fate": {"Cu(111)": {"note": "These leave out its decomposition, which has no calculated rate.", "r²SCAN+rVV10": ["stays unless it decomposes", "stays unless it decomposes", "stays unless it decomposes"], "rev-vdW-DF2": ["doesn't stay", "doesn't stay", "doesn't stay"], "optB88-vdW": ["reacts too slowly to stay", "stays only if its by-product can't return", "doesn't stay"]}, "SiOCH": {"r²SCAN+rVV10": ["reacts too slowly to stay", "reacts too slowly to stay", "reacts too slowly to stay"], "rev-vdW-DF2": ["reacts too slowly to stay", "reacts too slowly to stay", "reacts too slowly to stay"], "optB88-vdW": ["reacts too slowly to stay", "reacts too slowly to stay", "reacts too slowly to stay"], "HSE06-D3(BJ)": ["reacts too slowly to stay", "reacts too slowly to stay", "reacts too slowly to stay"], "ωB97M-V": ["reacts too slowly to stay", "reacts too slowly to stay", "reacts too slowly to stay"]}}, "log10_of_the_precursor's_uptake_on_Cu(111)_over_that_on_SiOCH": {"without the inhibitor": {"r²SCAN+rVV10": [10.9, "8.8 to 10.2", "5.8 to 11.0"], "rev-vdW-DF2": [6.0, "2.7 to 7.3", "0.8 to 8.3"], "optB88-vdW": ["3.1 to 5.0", "0.7 to 5.3", "-1.4 to 6.6"], "spread": [7.8, 8.1, 7.2]}}, "at_250_C": {"the inhibitor": "By r²SCAN+rVV10, on Cu(111) the inhibitor stays unless it decomposes, and on SiOCH it reacts too slowly to stay. On Cu(111) the layer's form lasts only if the H that it loses is carried off. On Cu(111) H₂ removes a better-held molecule of the layer in about 10^1 s (C₅H₇O₂* + H₂ → Hacac + H*, +0.6 eV). What that leaves can differ from the calculated gap. On Cu(111) no rate is given for the layer's loss by heat. On SiOCH the inhibitor would react in about 10^4.7 s, so a longer dose or a slightly lower barrier would leave some of it. On SiOCH the inhibitor's own barrier is rough, as its top is no saddle. By rev-vdW-DF2, on Cu(111) it doesn't stay.", "without the inhibitor": "By r²SCAN+rVV10, on Cu(111) the precursor is taken up by reacting (Ru(tmm)(CO)₃ → Ru(tmm)(CO)₂* + CO*), at very roughly 10^3 s⁻¹, or at about 10^4 s⁻¹ if the product of another path (Ru(tmm)(CO)₃ → Ru(CO)₃* + tmm*), which can fall back, is used up at once. On Cu(111) the top is approximate, so the rate is rough. On SiOCH the precursor is taken up by reacting (O–H* + Ru(tmm)(CO)₃ → O–Ru(CO)₃(tmm·H)*), at about 10^-6 s⁻¹. On SiOCH that reaction may have an easier way than the one that is given, so the rate may be too low. Its calculated uptake is at least tenfold faster on Cu(111) by r²SCAN+rVV10 and rev-vdW-DF2, but left undecided between the two by optB88-vdW."}}, "run_times": {"about": "Measured hours of all the calculations that this pair draws on, most of which other records share. A card is a GPU.", "programs": ["dft", "dft", "PET-MAD-S 1.6.0", "dft-python", "simple-dftd3 1.7"], "r²SCAN+rVV10": {"core_hours": 1530.09, "card_hours": 0.31}, "rev-vdW-DF2": {"core_hours": 158.28}, "optB88-vdW": {"core_hours": 161.41}, "HSE06-D3(BJ)": {"core_hours": 5.57, "card_hours": 0.09}, "ωB97M-V": {"core_hours": 17.46, "card_hours": 0.21}, "searches, and other runs": {"core_hours": 735.05, "card_hours": 0.22}}}